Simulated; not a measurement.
{"formula": "Cu2O", "space_group": "Fd-3m", "property": "Seebeck coefficient against doping and temperature", "of": {"carriers": "holes"}, "method": {"name": "Boltzmann equation at a constant relaxation time, on r²SCAN's bands with spin–orbit coupling", "program": "The DFT code and BoltzTraP2 26.3.1"}, "notes": ["BoltzTraP2 interpolated the bands from 30 k-points that symmetry leaves distinct, and misses further points near the edges by about 1 meV.", "Each mass is that of one parabolic band with as many holes and the same conductivity or Seebeck coefficient. Those are of the holes alone, and count the undoped crystal's own among them.", "While one sign of carrier conducts, the coefficient depends on how the relaxation time changes with energy, and not on its length. The second set of values has scattering in proportion to the density of states, which in doped crystals missed measurements by more, nearly always falling short, and sometimes had the wrong sign.", "Doping only moves the Fermi level in the static crystal's bands, which is crude at 10²¹ per cm³. Phonon drag and polarons are left out, and whether the crystal can be so doped or so heated isn't calculated.", "The remaining notes are on the crystal's structure and ground state.", "r²SCAN binds monovalent Cu in oxides too weakly against divalent Cu and the metal, by about 0.1 eV for each Cu atom in our test against measurement. So it makes Cu₂O unstable against CuO and Cu, though the real one is stable.", "r²SCAN puts Cu's and Ag's filled d levels too high, so such a compound's gap is typically 0.8 to 1.5 eV too narrow, and can close."], "caution": "Some of these results are doubtful; see the notes after them.", "structure": {"origin_choice": 2, "cell": {"a": 8.374}, "sites": [["Cu", "16c", 0, 0, 0], ["O", "8a", 0.125, 0.125, 0.125]], "relaxed_in": "r²SCAN", "starting_structure": "a calculated one from the Open Quantum Materials Database"}, "values": {"net_doping_per_cm3": [1e+18, 1e+19, 1e+20, 1e+21], "seebeck_coefficient_microvolt_per_K": {"300 K": [558, 362, 184, 88], "600 K": [696, 498, 308, 154], "900 K": [735, 576, 381, 203]}, "seebeck_coefficient_with_scattering_by_density_of_states_microvolt_per_K": {"300 K": [488, 292, 114, 32], "600 K": [591, 394, 204, 69], "900 K": [549, 465, 272, 111]}, "conductivity_over_relaxation_time_1e18_per_ohm_m_s": {"300 K": [0.017, 0.17, 1.7, 15], "600 K": [0.016, 0.16, 1.5, 14], "900 K": [0.015, 0.14, 1.4, 13]}, "undoped_seebeck_coefficient_microvolt_per_K": {"600 K": -272, "900 K": -198}, "undoped_seebeck_coefficient_with_scattering_by_density_of_states_microvolt_per_K": {"600 K": -688, "900 K": -562}, "undoped_conductivity_over_relaxation_time_1e18_per_ohm_m_s": {"600 K": 4.5e-05, "900 K": 0.0044}, "undoped_carriers_of_each_sign_per_cm3": {"600 K": 1100000000000000.0, "900 K": 1.1e+17}, "fermi_level_below_the_valence_band_top_eV": {"300 K": [-0.1, -0.04, 0.03, 0.17], "600 K": [-0.27, -0.15, -0.02, 0.14], "900 K": [-0.47, -0.29, -0.11, 0.1]}, "conductivity_mass_in_electron_masses": {"300 K": [1.6, 1.6, 1.7, 1.9], "600 K": [1.8, 1.8, 1.8, 2.0], "900 K": [2.0, 2.0, 2.0, 2.1]}, "seebeck_mass_in_electron_masses": {"300 K": [1.7, 1.7, 1.8, 3.1], "600 K": [2.4, 2.4, 2.5, 3.2], "900 K": [2.9, 2.9, 3.0, 3.3]}, "highest_power_factor_over_relaxation_time_1e10_W_per_m_K2_s": {"300 K": 12, "600 K": 34, "900 K": 55}, "doping_at_that_power_factor_per_cm3": {"300 K": 1e+21, "600 K": 1e+21, "900 K": 1e+21}, "seebeck_coefficient_at_that_power_factor_microvolt_per_K": {"300 K": 88, "600 K": 154, "900 K": 203}, "with_a_coefficient_of_at_least_100_microvolt_per_K": {"highest_power_factor_over_relaxation_time_1e10_W_per_m_K2_s": {"300 K": 11}, "doping_at_that_power_factor_per_cm3": {"300 K": 7e+20}, "seebeck_coefficient_at_that_power_factor_microvolt_per_K": {"300 K": 100}}, "gap_of_these_bands_eV": 1.2}, "ground_state": {"method": "r²SCAN", "program": "dft", "energy_above_hull_meV_per_atom": 241, "magnetic_order": "none"}, "notes_on_the_results": {"notes": ["The undoped crystal's own electrons and holes change the coefficient by 10 μV/K or more up to 10¹⁸ per cm³ at 900 K, and the second set's often at heavier doping and lower temperature too. Those values hang on the gap, and on giving electrons and holes the same relaxation time. r²SCAN usually makes a gap too narrow. HSE06 gives these bands a gap of 2.55 eV.", "The bands have a gap of 1.20 eV, against a gap of 1.28 eV without spin–orbit coupling.", "Within 0.3 eV of their top, the valence bands have maxima at Γ (one valley) and at Γ (one valley, shared by 2 bands, 0.12 eV lower).", "The undoped values hang on the gap, and the coefficient above all on the assumption that electrons and holes have the same relaxation time. At 600 K they hold only for a perfect crystal, since a real one's defects can outnumber so few carriers. At 600 K the coefficient can be tens of μV/K off, since the sums count no state over 18 kT from the Fermi level. At 300 K the gap is too wide for the sums to give them.", "The highest power factor is sought among the dopings of 10¹⁷ to 10²¹ per cm³ that give the coefficient the carriers' own sign, and leave the Fermi level within 0.5 eV of the gap. At 300, 600 and 900 K it is still rising at one of those limits. At 300 K its coefficient is under 100 μV/K in size, so the carriers' own conduction of heat would leave a poor thermoelectric.", "The remaining notes are on the crystal's structure and ground state.", "Another structure of this formula, a measured one (COD 9007497) in space group Pn-3m, lies 215 meV per atom below the crystal."], "on_the_method": {"known_error": "In our only tests with gaps over 1 eV in r²SCAN, on three oxides and TiCoSb, whose gaps reach 2.2 eV, it fell short of all 14 measured coefficients, typically by a third."}}, "run_times": {"this_property": ["r²SCAN+SOC single point with band energies, 2 runs (6 atoms, 4×4×4 k-mesh): 13 s (bands at 20 k-points) and 15 s (bands at 34 k-points) on 4 vCPUs (AMD EPYC).", "BoltzTraP2, band interpolation and Boltzmann transport (6 atoms, 6 bands, 30 irreducible k-points): 5 s on 4 vCPUs (AMD EPYC).", "BoltzTraP2, band interpolation and search for valleys (6 atoms, 6 bands, 30 irreducible k-points): 3 s on 4 vCPUs (AMD EPYC).", "Together these used 2.4 vCPU-minutes."]}}